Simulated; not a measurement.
{"formula": "Li5ReN4", "space_group": "Pmmn", "property": "Seebeck coefficient against doping and temperature", "of": {"carriers": "electrons"}, "method": {"name": "Boltzmann equation at a constant relaxation time, on r²SCAN's bands with spin–orbit coupling", "program": "The DFT code and BoltzTraP2 26.3.1", "known_error": "In our only tests with gaps over 1 eV in r²SCAN, on three oxides and TiCoSb, whose gaps reach 2.2 eV, it fell short of all 14 measured coefficients, typically by a third."}, "notes": ["BoltzTraP2 interpolated the bands from 117 k-points that symmetry leaves distinct, and misses further points near the edges by about 1 meV.", "Each mass is that of one parabolic band with as many electrons and the same conductivity or Seebeck coefficient.", "The values without an axis are for grains of all orientations side by side.", "While one sign of carrier conducts, the coefficient depends on how the relaxation time changes with energy, and not on its length. The second set of values has scattering in proportion to the density of states, which in doped crystals missed measurements by more, nearly always falling short, and sometimes had the wrong sign.", "Doping only moves the Fermi level in the static crystal's bands, which is crude at 10²¹ per cm³. Phonon drag and polarons are left out, and whether the crystal can be so doped or so heated isn't calculated.", "The remaining notes are on the crystal's structure and ground state.", "The gap in r²SCAN is typically 20 to 30% too narrow, by our tests."], "caution": "Some of these results are doubtful; see the notes after them.", "structure": {"origin_choice": 2, "cell": {"a": 6.602, "b": 6.683, "c": 4.866}, "sites": [["Li", "2a", 0.25, 0.25, 0.1983], ["Li", "8g", 0.0127, 0.5514, 0.2553], ["Re", "2b", 0.25, 0.75, 0.7775], ["N", "4e", 0.25, 0.5219, 0.9815], ["N", "4f", 0.5204, 0.25, 0.427]], "relaxed_in": "r²SCAN", "starting_structure": "a calculated one from the Materials Project"}, "values": {"net_doping_per_cm3": [1e+18, 1e+19, 1e+20, 1e+21], "seebeck_coefficient_microvolt_per_K": {"300 K": [-596, -398, -208, -68], "600 K": [-692, -494, -299, -130], "900 K": [-756, -557, -361, -179]}, "seebeck_coefficient_with_scattering_by_density_of_states_microvolt_per_K": {"300 K": [-545, -348, -162, -21], "600 K": [-628, -430, -234, -57], "900 K": [-682, -484, -286, -99]}, "seebeck_coefficient_by_axis_microvolt_per_K": {"a": {"300 K": [-593, -395, -205, -65], "600 K": [-685, -487, -292, -121], "900 K": [-747, -549, -352, -171]}, "b": {"300 K": [-598, -401, -211, -74], "600 K": [-700, -502, -308, -140], "900 K": [-765, -566, -370, -187]}, "c": {"300 K": [-595, -398, -205, -56], "600 K": [-682, -484, -288, -119], "900 K": [-745, -547, -350, -170]}}, "conductivity_over_relaxation_time_1e18_per_ohm_m_s": {"300 K": [0.013, 0.13, 1.3, 12], "600 K": [0.012, 0.12, 1.1, 9.7], "900 K": [0.009, 0.09, 0.88, 7.6]}, "conductivity_over_relaxation_time_by_axis_1e18_per_ohm_m_s": {"a": {"300 K": [0.014, 0.14, 1.3, 11], "600 K": [0.012, 0.12, 1.1, 9.3], "900 K": [0.0086, 0.086, 0.85, 7.1]}, "b": {"300 K": [0.018, 0.18, 1.8, 17], "600 K": [0.017, 0.17, 1.6, 15], "900 K": [0.013, 0.13, 1.3, 12]}, "c": {"300 K": [0.0079, 0.079, 0.79, 6.4], "600 K": [0.0067, 0.067, 0.66, 5.2], "900 K": [0.005, 0.049, 0.48, 4.0]}}, "fermi_level_above_the_conduction_band_bottom_eV": {"300 K": [-0.12, -0.05, 0.02, 0.15], "600 K": [-0.29, -0.17, -0.04, 0.12], "900 K": [-0.5, -0.32, -0.14, 0.07]}, "conductivity_mass_in_electron_masses": {"300 K": [2.1, 2.1, 2.2, 2.4], "600 K": [2.4, 2.4, 2.5, 2.9], "900 K": [3.1, 3.1, 3.2, 3.7]}, "seebeck_mass_in_electron_masses": {"300 K": [2.2, 2.2, 2.2, 2.3], "600 K": [2.3, 2.3, 2.3, 2.5], "900 K": [2.5, 2.5, 2.6, 2.7]}, "highest_power_factor_over_relaxation_time_1e10_W_per_m_K2_s": {"300 K": 6.3, "600 K": 17, "900 K": 25}, "doping_at_that_power_factor_per_cm3": {"300 K": 3e+20, "600 K": 8e+20, "900 K": 1e+21}, "seebeck_coefficient_at_that_power_factor_microvolt_per_K": {"300 K": -138, "600 K": -144, "900 K": -179}, "gap_of_these_bands_eV": 3.32}, "ground_state": {"method": "r²SCAN", "program": "dft", "energy_above_hull_meV_per_atom": 0, "magnetic_order": "none"}, "notes_on_the_results": {"notes": ["The bands have a gap of 3.32 eV, against a gap of 3.32 eV without spin–orbit coupling.", "Within 0.3 eV of their bottom, the conduction bands have minima at Γ (one valley), at the zone-boundary point k = (0.5, 0.5, 0) (one valley, shared by 2 bands, 0.22 eV higher) and at the zone-boundary point k = (0, 0, 0.5) (one valley, 0.28 eV higher). Here k is in the reciprocal axes of the conventional cell. Valleys with a barrier of under 15 meV between them count as one.", "The highest power factor is sought among the dopings of 10¹⁷ to 10²¹ per cm³ that give the coefficient the carriers' own sign, and leave the Fermi level within 0.5 eV of the gap. At 900 K it is still rising at one of those limits."]}, "run_times": {"this_property": ["r²SCAN+SOC single point with band energies, 2 runs (20 atoms, 48 k-points): 14 s (bands at 45 k-points) and 20 s (bands at 100 k-points) on 16 vCPUs (AMD EPYC).", "BoltzTraP2, band interpolation and Boltzmann transport (20 atoms, 14 bands, 117 irreducible k-points): 5 s on 4 vCPUs (Intel Xeon).", "BoltzTraP2, band interpolation and search for valleys (20 atoms, 14 bands, 117 irreducible k-points): 2 s on 4 vCPUs (Intel Xeon).", "Together these used 9.5 vCPU-minutes."]}}